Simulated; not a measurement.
{"formula": "MnSeO4", "space_group": "Pnma", "property": "vacancy", "of": {"defect": "Mn vacancy", "charge": 0}, "method": {"name": "r²SCAN+U (U = 1.7 eV on Mn) supercell, relaxed in a fixed cell", "program": "dft", "known_error": ""}, "notes": ["It is in an antiferromagnetic supercell of 96 atoms that repeats every 11.6 Å.", "With a U, the energy of elemental Mn has a shift that is fitted to measured formation enthalpies.", "In the compound the chemical potential of Mn is at most its element's, and wherever it is lower, the vacancy costs less by as much.", "Only the neutral defect was calculated, though in a crystal with a gap a charged one may cost less.", "The remaining notes are on the crystal's structure and ground state.", "In our tests on oxides of divalent Mn or Ni, the gap in r²SCAN with a U was mostly too narrow, by up to 1.8 eV.", "r²SCAN+U can choose the wrong magnetic order, or give one to a crystal that really has none."], "structure": {"cell": {"a": 9.292, "b": 7.007, "c": 4.998}, "sites": [["Mn", "4a", 0, 0, 0], ["Se", "4c", 0.181, 0.25, 0.4815], ["O", "4c", 0.1236, 0.25, 0.7954], ["O", "4c", 0.3603, 0.25, 0.4575], ["O", "8d", 0.1263, 0.0541, 0.3363]], "relaxed_in": "r²SCAN+U (U = 1.7 eV on Mn)", "starting_structure": "a measured one from the Crystallography Open Database"}, "values": {"formation_energy_with_its_atom_put_in_its_element_eV": 5.93, "element_as": "Mn's fitted energy", "change_of_net_moment_muB": 3.0}, "ground_state": {"method": "r²SCAN+U", "program": "dft", "energy_above_hull_meV_per_atom": 61, "magnetic_order": "antiferromagnetic"}, "notes_on_the_results": {"notes": ["Relaxing moves the nearest atoms: 6 O by between 0.12 Å inwards and 0.27 Å outwards. The distances that shorten by 0.4 Å or more, to under 3.6 Å, are 2 O–O from 3.60 to 3.18 Å.", "The crystal's gap in r²SCAN+U is 2.57 eV, and the vacancy leaves 2.0 empty states in it, about 0.6 eV above the valence band.", "If Mn's charge in the crystal is +2, as was assumed, its vacancy leaves two holes. A U can hold them on single atoms, so relaxations were started with them on chosen atoms, and with none chosen. In the lowest, they go mainly to 2 Mn at 3.5 Å from the empty site. The moment within those atoms' spheres is 3.4 μB, against 4.2 in the crystal. Every start ended in that state. No start put a lone hole on a single anion. Other placements may be lower.", "One Mn lies 7.0 Å away, about as far as the supercell reaches, yet its bond to one O, which is 5.4 Å from the defect, goes from 2.19 to 2.29 Å. So the distortion may be that of the defect and its copies together, and a lone one's may differ. A learned potential (PET-OMat) gave DFT its first guess. It also pushed the atoms around this vacancy to look for other minima, and the lowest that it reached in that way led DFT to a higher form. Four further starting structures for DFT had a new bond between two of the vacancy's anions, or one anion moved into the empty site. Those gave no clearly lower form. Also relaxed: the same site from a pushed guess, 0.74 eV higher (its largest move is O's 1.54 Å and its shortest new contact is O–O at 1.20 Å); the same site from a starting structure with an anion in the empty site, 3.11 eV higher (its largest move is O's 1.73 Å and its shortest new contact is O–O at 2.42 Å)."]}, "run_times": {"this_property": ["The learned potential PET-OMat, relaxations of a supercell with a vacancy (95 atoms, 1 defect position): 2.1 min on 16 vCPUs (AMD EPYC).", "r²SCAN+U relaxation in a fixed cell, 19 runs (4 k-points, spin-polarised): from 66 s (96 atoms, 5 steps) to 12 min (95 atoms, 23 steps) on 16 vCPUs, summing to 88 min.", "r²SCAN+U single point (24 atoms, 16 k-points, spin-polarised): 39 s on 4 vCPUs (Intel Xeon).", "r²SCAN+U single point, 2 runs (spin-polarised): 15 s (24 atoms, 64 k-points) and 1.9 min (95 atoms, 16 k-points) on 16 vCPUs (Intel Xeon).", "Together these used 25 vCPU-hours.", "Its runs, timed or not, include those on the perfect crystal, but not any shared ones behind its element's energy."]}}